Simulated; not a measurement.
{"formula": "CaCoN3", "space_group": "C2/m", "property": "infrared spectrum", "method": {"name": "r²SCAN, from the harmonic vibrations at Γ and the Born charges, with those charges from Berry phases, and with the electronic permittivity in HSE06", "program": "dft", "known_error": "In our tests of r²SCAN on 200 measured infrared and Raman lines of 41 crystals, half of the frequencies were within 1.6% and nine in ten within 7%, soft ones worst, but no intensity was compared with a measurement; none of those tests was on a magnet."}, "notes": ["In our tests HSE06's electronic permittivity was 5% below the measured one in MnO, and 7 to 25% below PBEsol+U's in four oxides.", "By symmetry, the optical modes are 10Ag + 5Bg, seen in Raman spectra alone; and 4Au + 8Bu, seen in infrared spectra alone.", "Only a few kinds of bond are examined in naming a mode's motion, so it may also stretch others.", "The magnetic order has less symmetry than the atoms, and the modes are averaged over its domains, so any splitting that it causes is left out.", "The lines are at their harmonic, transverse frequencies. Stability away from Γ wasn't calculated. Intensities are areas, averaged over directions and for a mole of the formula as it's written. A relative one has the largest as 100, and is null where symmetry forbids the line. Brackets give the direction of the field that is absorbed. Only the main shares of the kinetic energy are given.", "The remaining notes are on the crystal's structure and ground state.", "r²SCAN can choose the wrong magnetic order, or give one to a crystal that really has none."], "caution": "The crystal's structure or ground state is in some doubt; see the notes after the results.", "values": {"infrared_active_lines": 12, "strongest_line_cm-1": 1847, "its_intensity_km_per_mol": 7873, "total_intensity_km_per_mol": 9274, "highest_polar_longitudinal_frequency_cm-1": 1972, "lines": [{"frequency_cm-1": 90, "symmetry": "Bg", "relative_intensity": null, "raman_active": true, "kinetic_energy": "Co 76%, N 24%"}, {"frequency_cm-1": 133, "symmetry": "Bg", "relative_intensity": null, "raman_active": true, "kinetic_energy": "N 55%, Ca 38%"}, {"frequency_cm-1": 137, "symmetry": "Au (∥ b)", "relative_intensity": 0, "raman_active": false, "kinetic_energy": "N 73%, Co 27%", "motion": "shifts N₂ groups"}, {"frequency_cm-1": 147, "symmetry": "Bu (⊥ b)", "relative_intensity": 0, "raman_active": false, "kinetic_energy": "N 83%", "motion": "shifts N₂ groups"}, {"frequency_cm-1": 169, "symmetry": "Ag", "relative_intensity": null, "raman_active": true, "kinetic_energy": "Ca 57%, N 30%"}, {"frequency_cm-1": 179, "symmetry": "Ag", "relative_intensity": null, "raman_active": true, "kinetic_energy": "Co 47%, Ca 36%, N 17%"}, {"frequency_cm-1": 180, "symmetry": "Au (∥ b)", "relative_intensity": 1, "raman_active": false, "kinetic_energy": "Ca 63%, Co 21%, N 15%"}, {"frequency_cm-1": 196, "symmetry": "Bg", "relative_intensity": null, "raman_active": true, "kinetic_energy": "N 48%, Ca 47%"}, {"frequency_cm-1": 202, "symmetry": "Bu (⊥ b)", "relative_intensity": 4, "raman_active": false, "kinetic_energy": "Ca 69%, Co 22%"}, {"frequency_cm-1": 228, "symmetry": "Ag", "relative_intensity": null, "raman_active": true, "kinetic_energy": "N 47%, Ca 40%"}, {"frequency_cm-1": 238, "symmetry": "Ag", "relative_intensity": null, "raman_active": true, "kinetic_energy": "Ca 59%, N 32%"}, {"frequency_cm-1": 243, "symmetry": "Bu (⊥ b)", "relative_intensity": 3, "raman_active": false, "kinetic_energy": "Ca 61%, Co 32%"}, {"frequency_cm-1": 320, "symmetry": "Bg", "relative_intensity": null, "raman_active": true, "kinetic_energy": "N 86%"}, {"frequency_cm-1": 325, "symmetry": "Ag", "relative_intensity": null, "raman_active": true, "kinetic_energy": "Co 49%, N 44%"}, {"frequency_cm-1": 391, "symmetry": "Ag", "relative_intensity": null, "raman_active": true, "kinetic_energy": "N 90%", "motion": "turns N₂ groups"}, {"frequency_cm-1": 391, "symmetry": "Au (∥ b)", "relative_intensity": 3, "raman_active": false, "kinetic_energy": "N 89%"}, {"frequency_cm-1": 449, "symmetry": "Au (∥ b)", "relative_intensity": 0, "raman_active": false, "kinetic_energy": "N 93%", "motion": "turns N₂ groups"}, {"frequency_cm-1": 467, "symmetry": "Bg", "relative_intensity": null, "raman_active": true, "kinetic_energy": "N 87%", "motion": "turns N₂ groups"}, {"frequency_cm-1": 486, "symmetry": "Bu (⊥ b)", "relative_intensity": 2, "raman_active": false, "kinetic_energy": "N 99%", "motion": "turns N₂ groups"}, {"frequency_cm-1": 523, "symmetry": "Bu (⊥ b)", "relative_intensity": 1, "raman_active": false, "kinetic_energy": "N 98%", "motion": "stretches Co–N"}, {"frequency_cm-1": 546, "symmetry": "Ag", "relative_intensity": null, "raman_active": true, "kinetic_energy": "N 89%", "motion": "stretches Co–N"}, {"frequency_cm-1": 622, "symmetry": "Ag", "relative_intensity": null, "raman_active": true, "kinetic_energy": "N 61%, Co 39%"}, {"frequency_cm-1": 628, "symmetry": "Bu (⊥ b)", "relative_intensity": 0, "raman_active": false, "kinetic_energy": "N 64%, Co 35%", "motion": "shifts N₂ groups"}, {"frequency_cm-1": 715, "symmetry": "Bu (⊥ b)", "relative_intensity": 3, "raman_active": false, "kinetic_energy": "N 80%, Co 20%", "motion": "stretches Co–N"}, {"frequency_cm-1": 744, "symmetry": "Ag", "relative_intensity": null, "raman_active": true, "kinetic_energy": "N 92%", "motion": "stretches Co–N"}, {"frequency_cm-1": 1847, "symmetry": "Bu (⊥ b)", "relative_intensity": 100, "raman_active": false, "kinetic_energy": "N 100%", "motion": "stretches N–N"}, {"frequency_cm-1": 1962, "symmetry": "Ag", "relative_intensity": null, "raman_active": true, "kinetic_energy": "N 100%", "motion": "stretches N–N"}]}, "structure": {"cell": {"a": 11.216, "b": 3.69, "c": 7.451, "beta": 107.27}, "sites": [["Ca", "4i", 0.1752, 0, 0.3034], ["Co", "4i", 0.4557, 0, 0.3474], ["N", "4i", 0.3524, 0, 0.9481], ["N", "4i", 0.3769, 0, 0.5298], ["N", "4i", 0.3906, 0, 0.1108]], "relaxed_in": "r²SCAN", "starting_structure": "a calculated one from the Open Quantum Materials Database"}, "ground_state": {"method": "r²SCAN", "program": "dft", "energy_above_hull_meV_per_atom": 29, "magnetic_order": "antiferromagnetic"}, "notes_on_the_results": {"notes": ["The Born charges, as means over directions and each element's atoms, are 2.69 for Ca, −0.59 for Co and −0.70 for N. A line's dipole needn't follow from the mean Born charges, since their principal values run from −1.33 to −0.08 for Co and from −7.69 to 7.42 for N.", "The remaining notes are on the crystal's structure and ground state.", "Without a U, the gap in r²SCAN of a compound with moments on an open d shell can be several times too narrow."]}, "run_times": {"this_property": ["r²SCAN finite-difference Γ-point phonons with their ground state (20 atoms, 144 k-points, spin-polarised): 15 min on 16 vCPUs (AMD EPYC).", "r²SCAN single point with Berry-phase polarisation, 31 runs (20 atoms, 175 k-points, spin-polarised): 19 to 94 s each on 16 vCPUs, summing to 30 min.", "HSE06 single point (20 atoms, 36 k-points, spin-polarised): 45 s on 16 vCPUs (AMD EPYC).", "HSE06 DFPT permittivity and Born charges with their ground state (20 atoms, 36 k-points, further k-points of its own for the field's response, spin-polarised): 12 min on 32 vCPUs (AMD EPYC).", "Together these used 18 vCPU-hours."]}}